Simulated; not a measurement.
{"material": "amorphous In₇₇Sn₁₈Zr₅ oxide", "nominal_atomic_percent": {"In": 29.45, "O": 61.76, "Sn": 6.88, "Zr": 1.91}, "how_its_cells_were_made": "The learned potential PET-MAD-S 1.6 cooled 6 melts of about 102 atoms (starting temperature 3200 to 3700 K) at 70 to 240 K/ps, with its pressure corrected to DFT's, to 45% of their starting temperature, and then to 300 K in a few ps. VASP, in r²SCAN+rVV10 without spin, then relaxed each glass's atoms and volume at 0 K. Springs kept the hot anions from pairing. So fast a quench leaves more disorder than a real glass has, and the composition may really crystallise or unmix.", "cell": "Number 2 of 6. One cell's values scatter about the glass's.", "atoms_in_the_cell": {"In": 30, "O": 63, "Sn": 7, "Zr": 2}, "structure": {"method": "A learned potential's quench, last relaxed in r²SCAN+rVV10 by our DFT code.", "cubic_cell_side_angstrom": 11.023, "positions_angstrom": {"In": [[2.22, 2.91, 10.33], [7.0, 2.75, 8.4], [10.38, 9.19, 9.35], [1.03, 3.5, 2.27], [2.44, 9.37, 3.33], [9.52, 4.41, 5.03], [5.78, 3.28, 0.59], [7.6, 6.18, 9.72], [2.21, 6.76, 5.69], [0.22, 6.56, 2.87], [7.96, 0.17, 10.75], [4.49, 8.26, 8.35], [6.17, 10.98, 3.01], [4.91, 0.43, 9.7], [8.1, 5.48, 2.03], [9.59, 3.61, 10.41], [0.09, 0.21, 0.97], [0.43, 6.23, 10.8], [5.62, 8.66, 0.42], [10.01, 6.35, 7.59], [2.49, 9.22, 10.75], [4.75, 9.65, 5.43], [7.66, 9.44, 7.87], [6.64, 5.41, 6.63], [2.14, 10.2, 7.18], [1.02, 1.38, 4.73], [3.28, 3.89, 3.99], [10.77, 9.1, 5.39], [4.02, 5.0, 8.64], [3.4, 1.01, 1.74]], "O": [[6.63, 1.79, 10.33], [10.54, 2.81, 4.0], [1.4, 10.37, 5.01], [9.38, 5.93, 3.69], [8.98, 2.29, 8.89], [9.62, 9.73, 0.35], [4.95, 4.89, 10.6], [2.34, 2.08, 3.28], [7.35, 7.54, 0.2], [0.46, 2.93, 9.15], [8.25, 3.47, 2.72], [7.72, 4.69, 8.31], [3.64, 0.3, 6.25], [7.24, 7.35, 2.78], [3.96, 8.23, 4.11], [6.42, 9.9, 9.74], [6.56, 9.49, 4.4], [5.83, 9.2, 7.13], [4.1, 10.81, 3.34], [9.3, 1.55, 0.81], [0.39, 7.47, 6.58], [10.67, 0.38, 3.04], [8.8, 9.26, 6.08], [10.84, 4.39, 0.87], [8.93, 10.77, 8.87], [1.4, 1.89, 0.9], [3.02, 2.8, 8.33], [3.17, 8.41, 6.71], [5.99, 4.83, 2.89], [3.83, 5.68, 4.75], [5.27, 3.87, 7.35], [9.44, 8.74, 3.48], [4.68, 7.12, 1.69], [7.73, 4.51, 0.18], [3.32, 10.12, 8.96], [0.11, 10.17, 7.49], [4.0, 1.98, 10.93], [0.97, 8.07, 9.86], [9.85, 6.92, 1.24], [4.31, 10.32, 0.51], [7.55, 3.77, 5.49], [0.52, 0.08, 9.92], [5.6, 6.48, 8.32], [5.66, 1.26, 7.83], [6.22, 6.87, 5.21], [5.63, 2.0, 2.23], [1.22, 4.95, 3.81], [2.37, 5.36, 7.35], [8.52, 6.4, 6.15], [10.69, 4.53, 6.71], [2.47, 2.94, 5.77], [7.61, 1.22, 3.93], [9.95, 5.57, 9.54], [1.15, 7.91, 4.1], [3.18, 4.22, 1.82], [2.3, 5.06, 10.18], [7.18, 10.03, 1.44], [1.78, 6.86, 1.3], [8.81, 7.85, 8.72], [3.92, 7.67, 10.33], [0.4, 1.73, 6.74], [1.81, 10.12, 1.5], [4.9, 2.66, 4.82]], "Sn": [[8.62, 8.49, 1.62], [3.47, 5.88, 0.67], [5.17, 6.67, 3.56], [1.31, 3.59, 7.31], [6.57, 3.08, 3.84], [9.23, 1.73, 2.87], [4.23, 2.19, 6.68]], "Zr": [[10.56, 1.06, 8.43], [7.97, 7.93, 4.76]]}}, "density": {"method": "The volume that VASP's r²SCAN+rVV10 gave after the learned potential's quench.", "known_error": "It was 4% from the measured density (root mean square) in 45 oxide glasses and dense films.", "g_per_cm3": 6.78}, "thermal_conductivity": {"method": "Calculated by the harmonic theory of Allen and Feldman, in r²SCAN+rVV10 without spin, by our plane-wave PAW DFT code. That relaxed the cell's atoms again at its volume, to 0.003 eV/Å, and found its force constants by perturbation theory, at 500 eV and Γ. They were interpolated to 4×4×4 wavevectors, with the long-ranged forces of the Born charges. A mode's diffusivity sums its couplings to the others by the heat flux, and we gave that sum's delta function a Gaussian's standard deviation of 0.99 meV, which is four spacings of the lower half of the modes. The modes have Bose–Einstein statistics, and the structure is frozen at every temperature. Anharmonicity, the long free paths of sound waves, any electrons' heat and a film's interfaces are left out.", "known_error": "It usually reads low, and it failed its check on films. For about 55 bulk oxide glasses at room temperature, it gave a median 0.8 of the measured value, and 0.65 to 1.1 for eight in ten. About a quarter of those were measured as diffusivities, which we multiplied by our own heat capacities. For 19 oxide and nitride films the median was 0.8 too, but that range was 0.5 to 1.6, and it predicted the changes between one laboratory's films no better than assuming none. In–Zn and In–Ga–Zn oxides read 0.45 to 0.75, and no oxide of Hf or Zr could be checked. Other temperatures are nearly unchecked, and the cold values can be much lower still, as Si₃N₄'s was at 100 K.", "at_300_k_w_per_m_k": 0.814, "along_x_y_and_z_at_300_k_w_per_m_k": [0.864, 0.803, 0.776], "by_temperature_w_per_m_k": {"100 K": 0.449, "150 K": 0.595, "200 K": 0.696, "250 K": 0.766, "300 K": 0.814, "400 K": 0.872, "500 K": 0.903, "600 K": 0.921}}, "dielectric_response": {"method": "Perturbation theory in r²SCAN+rVV10 by our DFT code, on a shifted 2×2×2 mesh, with the ions' part from the harmonic modes at Γ. One soft mode can dominate that part in a cell.", "known_error": "These weren't themselves checked against measurements. In 356 oxide cells both constants were a median 2% above those of a method in VASP, whose static constant erred by about 25% against measured oxides. That one was 1.6 to 1.8 times too high for five of nine films with much La or Zr, and only 0.4 to 0.6 of the four highest measured constants, those of Nb₂O₅, SrTa₂O₆, LaLuO₃ and a bismuth borate.", "electronic_dielectric_constant": 4.44, "static_dielectric_constant": 17.4, "mean_born_charges_e": {"In": 3.3, "O": -2.17, "Sn": 4.0, "Zr": 4.85}}, "notes_on_the_results": {"remarks": ["1 of the 6 melts showed Bragg peaks at first, and ended amorphous only when cooled again, faster."]}, "run_times": ["r²SCAN+rVV10 relaxation, perturbation theory with a field and Allen–Feldman sums in our DFT code (102 atoms): 795 s on 16 vCPUs (AMD EPYC)."]}